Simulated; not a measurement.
{"formula": "BaSrZn10", "space_group": "Pmmm", "property": "electric field gradients and quadrupole couplings", "method": {"name": "r²SCAN", "program": "dft", "known_error": "In our tests on 74 crystals, 83 quadrupole couplings of various elements lay typically 10% from the measured ones, and within 25% four times in five, though small ones can be far off."}, "notes": ["The gradients are for atoms at rest. Vzz is the tensor's principal value of largest size. A coupling is the size of eQVzz/h, for the isotope's tabulated quadrupole moment Q (Stone, IAEA, INDC(NDS)-0833, 2021). A site's number counts its element's sites in the structure's order."], "caution": "Some of these results are doubtful; see the notes after them.", "structure": {"cell": {"a": 4.221, "b": 5.575, "c": 9.658}, "sites": [["Ba", "1a", 0, 0, 0], ["Sr", "1g", 0, 0.5, 0.5], ["Zn", "1d", 0.5, 0, 0.5], ["Zn", "1f", 0.5, 0.5, 0], ["Zn", "2q", 0, 0, 0.3391], ["Zn", "2r", 0, 0.5, 0.1733], ["Zn", "4v", 0.5, 0.2559, 0.2577]], "relaxed_in": "r²SCAN", "starting_structure": "a calculated one from the Alexandria database"}, "values": {"sites": {"Ba": {"Vzz_1e21_V_per_m2": 4.36, "asymmetry": 0.22, "isotope": "137Ba", "quadrupole_coupling_size_MHz": 24.9, "highest_NQR_line_MHz": 12.5}, "Sr": {"Vzz_1e21_V_per_m2": -0.79, "asymmetry": 1.0, "isotope": "87Sr", "quadrupole_coupling_size_MHz": 5.86, "highest_NQR_line_MHz": 0.892}, "Zn1": {"Vzz_1e21_V_per_m2": -2.45, "asymmetry": 0.14, "Vzz_axis": "along a", "isotope": "67Zn", "quadrupole_coupling_size_MHz": 7.22, "highest_NQR_line_MHz": 2.16}, "Zn2": {"Vzz_1e21_V_per_m2": -2.06, "asymmetry": 0.91, "Vzz_axis": "along a", "isotope": "67Zn", "quadrupole_coupling_size_MHz": 6.06, "highest_NQR_line_MHz": 1.63}, "Zn3": {"Vzz_1e21_V_per_m2": -4.03, "asymmetry": 0.01, "Vzz_axis": "along a", "isotope": "67Zn", "quadrupole_coupling_size_MHz": 11.9, "highest_NQR_line_MHz": 3.56}, "Zn4": {"Vzz_1e21_V_per_m2": -4.28, "asymmetry": 0.0, "Vzz_axis": "along a", "isotope": "67Zn", "quadrupole_coupling_size_MHz": 12.6, "highest_NQR_line_MHz": 3.79}, "Zn5": {"Vzz_1e21_V_per_m2": -2.14, "asymmetry": 0.31, "Vzz_axis": "along a", "isotope": "67Zn", "quadrupole_coupling_size_MHz": 6.33, "highest_NQR_line_MHz": 1.86}}}, "ground_state": {"method": "r²SCAN", "program": "dft", "energy_above_hull_meV_per_atom": 54, "magnetic_order": "none"}, "notes_on_the_results": {"notes": ["At Zn2, a coarser mesh of k-points changes the gradient by 11%.", "At Ba and Sr, a coarser mesh of k-points may change the gradient by up to a quarter, or by 0.04 × 10²¹ V/m² where it is small.", "Where the asymmetry is near 1, Vzz's sign and axis say little."]}, "run_times": {"this_property": ["r²SCAN single point with electric field gradients, 2 runs (12 atoms): 11 s (392 k-points) and 19 s (840 k-points) on 16 vCPUs (AMD EPYC)."]}}